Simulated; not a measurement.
{"formula": "SrAl3CmO7", "space_group": "Cmm2", "property": "band gap", "method": {"name": "HSE06, without phonons or spin–orbit coupling, but for the values that name the coupling", "program": "dft", "known_error": "We have no test on such magnets, and in our tests on four magnetic dioxides of actinides HSE06 missed the measured gap by 0.3 eV on average."}, "notes": ["That is with the moments along c, and is only an estimate, since a magnet's band edges may be other states in the two methods.", "Coordinates of k are in the reciprocal axes of the conventional cell.", "The remaining notes are on the crystal's structure and ground state.", "Nearly all the compounds of Cm from which the hull is built are copies of like elements' compounds, so a missing competing phase is likelier than usual.", "r²SCAN can choose the wrong magnetic order, or give one to a crystal that really has none."], "structure": {"cell": {"a": 11.061, "b": 11.122, "c": 5.176}, "sites": [["Sr", "4e", 0, 0.161, 0], ["Al", "4c", 0.25, 0.25, 0.4943], ["Al", "4d", 0.1461, 0, 0.5296], ["Al", "4e", 0, 0.3584, 0.4514], ["Cm", "4d", 0.3384, 0, 0.9776], ["O", "2a", 0, 0, 0.6494], ["O", "2b", 0, 0.5, 0.3007], ["O", "4d", 0.1547, 0, 0.1966], ["O", "4e", 0, 0.3695, 0.7868], ["O", "8f", 0.1259, 0.2911, 0.304], ["O", "8f", 0.2166, 0.1231, 0.6882]], "relaxed_in": "r²SCAN", "starting_structure": "a guess, made by putting other elements into another crystal's structure, with its cell estimated from like compounds, by learned potentials and a fit to DFT's volumes"}, "values": {"band_gap_eV": 5.44, "gap_type": "indirect", "valence_top_at": "zone-boundary point k = (0, 1, 0.5)", "conduction_bottom_at": "Γ", "least_direct_gap_eV": 5.63, "least_direct_gap_at": "Γ", "band_gap_with_spin_orbit_eV": 4.86}, "ground_state": {"method": "r²SCAN", "program": "dft", "energy_above_hull_meV_per_atom": 3, "band_gap_eV": 4.13, "band_gap_with_spin_orbit_eV": 3.55, "magnetic_order": "antiferromagnetic"}, "notes_on_the_results": {"notes": ["The gap with spin–orbit coupling is HSE06's, less the 0.58 eV that the coupling takes from the gap in r²SCAN on this structure."]}, "run_times": {"this_property": ["HSE06 single point with band energies (24 atoms, 16 k-points, bands at 2 k-points, spin-polarised): 1.9 min on 16 vCPUs (AMD EPYC)."]}}